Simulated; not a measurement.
{"formula": "LiAcCd2O4", "space_group": "Cmcm", "property": "Bader charges", "method": {"name": "r²SCAN, with Bader's analysis of the density", "program": "our DFT code", "known_error": "In our tests on over 100 crystals, our DFT code's and VASP's mean charges of an element differed by 0.01 e in the median, and by about 0.3 e at most, in perchlorates, where our DFT code's match a calculation with all the electrons."}, "notes": ["Sites are numbered by element in the order of the structure's list, and are given only where an element's atoms differ by 0.05 e or more.", "A Bader charge is not an oxidation state: in a salt it's usually smaller, and in an alloy it also counts how the atoms share the space.", "Our own script averages the atoms' charges, and gives any maximum of the density on a bond between two like atoms of a non-metal or metalloid to those atoms.", "The values leave out spin–orbit coupling.", "The remaining notes are on the crystal's structure and ground state.", "The gap of an oxide of Zn, Cd, In or tetravalent Sn in r²SCAN is often half the real one."], "structure": {"cell": {"a": 3.484, "b": 11.147, "c": 11.079}, "sites": [["Li", "4c", 0, 0.1597, 0.25], ["Cd", "8f", 0, 0.3692, 0.5511], ["Ac", "4c", 0, 0.8912, 0.25], ["O", "4a", 0, 0, 0], ["O", "4c", 0, 0.5641, 0.25], ["O", "8f", 0, 0.2742, 0.1249]], "relaxed_in": "r²SCAN", "starting_structure": "a calculated one from the Alexandria database"}, "values": {"mean_charges_e": {"Li": 0.88, "Cd": 1.22, "Ac": 2.22, "O": -1.38}, "charges_of_unlike_sites_e": {"O1": -1.32, "O2": -1.44, "O3": -1.39}, "mean_basin_volumes_Å3": {"Li": 2.8, "Cd": 14.5, "Ac": 20.7, "O": 13.8}}, "ground_state": {"method": "r²SCAN", "program": "our DFT code", "energy_above_hull_meV_per_atom": 33, "magnetic_order": "none"}, "run_times": {"this_property": ["Our DFT code, r²SCAN single point with Bader charges (16 atoms, 192 k-points): 54 s on 4 vCPUs (Intel Xeon)."]}}